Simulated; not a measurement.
{"series": "Te on Sb in InSb", "what_changes": "the dopant's concentration, and with it the shape of its ordered array", "about": "These values are gathered from the members' own records, and the series may have further members that aren't given here. A pair of members is compared in the methods that have both. The methods disagree on it if two put it in opposite orders, each by more than any stated margin, and it's otherwise too close to tell if one is within that margin. Signs are counted likewise. A percentage is null where the mean size is within the margin. Agreement between methods doesn't show that they're right.", "quantities": [{"quantity": "free electrons for each dopant, with holes negative", "methods_and_checks": ["Plane-wave PAW calculations in VASP 6.6.1 (our patched build) of ordered supercells with the undoped lattice, on r²SCAN's structures (with rVV10 in a layered host), with no spin–orbit coupling. Our own script unfolds their bands onto the host's."], "members": [{"member": "1.56% of the Sb sites (2.3×10²⁰ cm⁻³)", "r²SCAN": 1.0, "TASK": 1.0, "LAK": 1.0}, {"member": "3.12% of the Sb sites (4.5×10²⁰ cm⁻³)", "HSE06": 1.0, "r²SCAN": 1.0, "TASK": 1.0, "LAK": 1.0}, {"member": "6.25% of the Sb sites (9.0×10²⁰ cm⁻³)", "HSE06": 1.0, "r²SCAN": 1.0, "TASK": 1.0, "LAK": 1.0}], "agreement": {"margin": 0.15, "all methods": {"on_each_member's_sign": {"agree": 3, "disagree": 0}, "on_each_pair's_order": {"agree": 0, "disagree": 0, "too_close_to_tell": 3}}, "TASK against r²SCAN": {"on_each_member's_sign": {"agree": 3, "disagree": 0}, "on_each_pair's_order": {"agree": 0, "disagree": 0, "too_close_to_tell": 3}, "mean_difference": 0.0, "mean_absolute_difference_as_percent_of_the_mean_size": 0.0, "mean_absolute_difference_in_changes_between_members_as_percent_of_their_mean_size": null}, "LAK against r²SCAN": {"on_each_member's_sign": {"agree": 3, "disagree": 0}, "on_each_pair's_order": {"agree": 0, "disagree": 0, "too_close_to_tell": 3}, "mean_difference": 0.0, "mean_absolute_difference_as_percent_of_the_mean_size": 0.0, "mean_absolute_difference_in_changes_between_members_as_percent_of_their_mean_size": null}, "HSE06 against r²SCAN": {"on_each_member's_sign": {"agree": 2, "disagree": 0}, "on_each_pair's_order": {"agree": 0, "disagree": 0, "too_close_to_tell": 1}, "mean_difference": 0.0, "mean_absolute_difference_as_percent_of_the_mean_size": 0.0, "mean_absolute_difference_in_changes_between_members_as_percent_of_their_mean_size": null}}}, {"quantity": "the change in the gap between the host's band edges, at the undoped lattice, in eV", "methods_and_checks": ["Plane-wave PAW calculations in VASP 6.6.1 (our patched build) of ordered supercells with the undoped lattice, on r²SCAN's structures (with rVV10 in a layered host), with no spin–orbit coupling. Our own script unfolds their bands onto the host's. None of these functionals has the carriers' dynamical screening, which narrows a real doped crystal's gap, and only the hybrid has part of their exchange. The gap's narrowing by carriers missed our check: for Si in β-Ga₂O₃ and Zn in GaAs, HSE06 gave only about 12% of that inferred from measurements, and the meta-GGAs about 5%. For 11 isovalent dopants in tetrahedral hosts and In₂O₃, HSE06's change of gap, with the lattice free, always had the measured sign, and a median error of 0.02 eV, or 18% (15 to 34% in the meta-GGAs). It missed our check on the differences between one host's dopants. The array's shape matters. For 147 dopants in two shapes of cell, scaled to one concentration, r²SCAN's change of gap differed by a median of 0.012 eV (28% of it), and for one in ten by over 0.04 eV, or more than its own size. The edges are the host's own, at Γ and at Γ, and each is the mean of any states that the dopant splits, at one k-point of the cell. Its own states, a split-off one or another valley may lie further into the gap."], "members": [{"member": "1.56% of the Sb sites (2.3×10²⁰ cm⁻³)", "r²SCAN": -0.007, "TASK": -0.008, "LAK": -0.011}, {"member": "3.12% of the Sb sites (4.5×10²⁰ cm⁻³)", "HSE06": -0.015, "r²SCAN": -0.004, "TASK": -0.004, "LAK": -0.009}, {"member": "6.25% of the Sb sites (9.0×10²⁰ cm⁻³)", "HSE06": -0.035, "r²SCAN": -0.004, "TASK": -0.005, "LAK": -0.013}], "agreement": {"margin": 0.01, "all methods": {"on_each_member's_sign": {"agree": 0, "disagree": 0, "too_close_to_tell": 3}, "on_each_pair's_order": {"agree": 0, "disagree": 0, "too_close_to_tell": 3}}, "TASK against r²SCAN": {"on_each_member's_sign": {"agree": 0, "disagree": 0, "too_close_to_tell": 3}, "on_each_pair's_order": {"agree": 0, "disagree": 0, "too_close_to_tell": 3}, "mean_difference": -0.000667, "mean_absolute_difference_as_percent_of_the_mean_size": null, "mean_absolute_difference_in_changes_between_members_as_percent_of_their_mean_size": null}, "LAK against r²SCAN": {"on_each_member's_sign": {"agree": 0, "disagree": 0, "too_close_to_tell": 3}, "on_each_pair's_order": {"agree": 0, "disagree": 0, "too_close_to_tell": 3}, "mean_difference": -0.006, "mean_absolute_difference_as_percent_of_the_mean_size": null, "mean_absolute_difference_in_changes_between_members_as_percent_of_their_mean_size": null}, "HSE06 against r²SCAN": {"on_each_member's_sign": {"agree": 0, "disagree": 0, "too_close_to_tell": 2}, "on_each_pair's_order": {"agree": 0, "disagree": 0, "too_close_to_tell": 1}, "mean_difference": -0.021, "mean_absolute_difference_as_percent_of_the_mean_size": null, "mean_absolute_difference_in_changes_between_members_as_percent_of_their_mean_size": null}}}, {"quantity": "the Fermi level's depth into the conduction band, in eV", "methods_and_checks": ["Plane-wave PAW calculations in VASP 6.6.1 (our patched build) of ordered supercells with the undoped lattice, on r²SCAN's structures (with rVV10 in a layered host), with no spin–orbit coupling. Our own script unfolds their bands onto the host's. The rise of the absorption edge, or of the Fermi level over the valence edge, missed our check: for 10 donors in oxides and GaN, HSE06's was always above the measured one, by a median of 0.24 eV, or 82%, and the meta-GGAs' by 0.23 to 0.29 eV. It had the right order in 39 of the 41 pairs of one lab's samples that differ by over 0.05 eV. Between two shapes of cell, for 120 donors and acceptors in r²SCAN, the dopant's effect on the Fermi level differed by a median of 0.006 eV (2% of its depth), and for one in ten by over 0.04 eV (9%). Its effect on the mass differed by under 4% of the mass for nine in ten."], "members": [{"member": "1.56% of the Sb sites (2.3×10²⁰ cm⁻³)", "r²SCAN": 0.845, "TASK": 0.9, "LAK": 0.766}, {"member": "3.12% of the Sb sites (4.5×10²⁰ cm⁻³)", "HSE06": 0.983, "r²SCAN": 0.946, "TASK": 0.995, "LAK": 0.867}, {"member": "6.25% of the Sb sites (9.0×10²⁰ cm⁻³)", "HSE06": 1.146, "r²SCAN": 1.088, "TASK": 1.124, "LAK": 1.009}], "agreement": {"margin": 0.03, "all methods": {"on_each_member's_sign": {"agree": 3, "disagree": 0}, "on_each_pair's_order": {"agree": 3, "disagree": 0}}, "TASK against r²SCAN": {"on_each_member's_sign": {"agree": 3, "disagree": 0}, "on_each_pair's_order": {"agree": 3, "disagree": 0}, "mean_difference": 0.0467, "mean_absolute_difference_as_percent_of_the_mean_size": 4.9, "mean_absolute_difference_in_changes_between_members_as_percent_of_their_mean_size": 7.8}, "LAK against r²SCAN": {"on_each_member's_sign": {"agree": 3, "disagree": 0}, "on_each_pair's_order": {"agree": 3, "disagree": 0}, "mean_difference": -0.079, "mean_absolute_difference_as_percent_of_the_mean_size": 8.2, "mean_absolute_difference_in_changes_between_members_as_percent_of_their_mean_size": 0.0}, "HSE06 against r²SCAN": {"on_each_member's_sign": {"agree": 2, "disagree": 0}, "on_each_pair's_order": {"agree": 1, "disagree": 0}, "mean_difference": 0.0475, "mean_absolute_difference_as_percent_of_the_mean_size": 4.7, "mean_absolute_difference_in_changes_between_members_as_percent_of_their_mean_size": 14.8}}}, {"quantity": "the electrons' optical mass, in free electron masses", "methods_and_checks": ["Plane-wave PAW calculations in VASP 6.6.1 (our patched build) of ordered supercells with the undoped lattice, on r²SCAN's structures (with rVV10 in a layered host), with no spin–orbit coupling. Our own script unfolds their bands onto the host's. The masses missed our check against measured plasma energies: for 10 pairs of host and dopant, HSE06's median error was 32%, and the meta-GGAs' 19 to 34%. In HSE06, Mo in In₂O₃ got no mass, and counts as a miss. P in Ge was within 1%, Sn in In₂O₃ about 10% too light, C in GaAs 45% too heavy, and Nb in SrTiO₃ 65% too light. Two labs' masses for Al in ZnO themselves differ by a factor of 1.8. Between two shapes of cell, for 120 donors and acceptors in r²SCAN, the dopant's effect on the Fermi level differed by a median of 0.006 eV (2% of its depth), and for one in ten by over 0.04 eV (9%). Its effect on the mass differed by under 4% of the mass for nine in ten."], "members": [{"member": "1.56% of the Sb sites (2.3×10²⁰ cm⁻³)", "r²SCAN": 0.162, "TASK": 0.176, "LAK": 0.167}, {"member": "3.12% of the Sb sites (4.5×10²⁰ cm⁻³)", "HSE06": 0.179, "r²SCAN": 0.183, "TASK": 0.195, "LAK": 0.188}, {"member": "6.25% of the Sb sites (9.0×10²⁰ cm⁻³)", "HSE06": 0.203, "r²SCAN": 0.209, "TASK": 0.22, "LAK": 0.214}], "agreement": {"margin": 0.02, "all methods": {"on_each_member's_sign": {"agree": 3, "disagree": 0}, "on_each_pair's_order": {"agree": 2, "disagree": 0, "too_close_to_tell": 1}}, "TASK against r²SCAN": {"on_each_member's_sign": {"agree": 3, "disagree": 0}, "on_each_pair's_order": {"agree": 2, "disagree": 0, "too_close_to_tell": 1}, "mean_difference": 0.0123, "mean_absolute_difference_as_percent_of_the_mean_size": 6.7, "mean_absolute_difference_in_changes_between_members_as_percent_of_their_mean_size": 6.4}, "LAK against r²SCAN": {"on_each_member's_sign": {"agree": 3, "disagree": 0}, "on_each_pair's_order": {"agree": 3, "disagree": 0}, "mean_difference": 0.005, "mean_absolute_difference_as_percent_of_the_mean_size": 2.7, "mean_absolute_difference_in_changes_between_members_as_percent_of_their_mean_size": 0.0}, "HSE06 against r²SCAN": {"on_each_member's_sign": {"agree": 2, "disagree": 0}, "on_each_pair's_order": {"agree": 1, "disagree": 0}, "mean_difference": -0.005, "mean_absolute_difference_as_percent_of_the_mean_size": 2.6, "mean_absolute_difference_in_changes_between_members_as_percent_of_their_mean_size": 7.7}}}, {"quantity": "the electrons' optical mass over that of the undoped host's rigid bands with as many, less one, in %", "methods_and_checks": ["Plane-wave PAW calculations in VASP 6.6.1 (our patched build) of ordered supercells with the undoped lattice, on r²SCAN's structures (with rVV10 in a layered host), with no spin–orbit coupling. Our own script unfolds their bands onto the host's. Between two shapes of cell, for 120 donors and acceptors in r²SCAN, the dopant's effect on the Fermi level differed by a median of 0.006 eV (2% of its depth), and for one in ten by over 0.04 eV (9%). Its effect on the mass differed by under 4% of the mass for nine in ten."], "members": [{"member": "1.56% of the Sb sites (2.3×10²⁰ cm⁻³)", "r²SCAN": 2.0, "TASK": 2.0, "LAK": 2.0}, {"member": "3.12% of the Sb sites (4.5×10²⁰ cm⁻³)", "HSE06": 2.0, "r²SCAN": 2.0, "TASK": 2.0, "LAK": 2.0}, {"member": "6.25% of the Sb sites (9.0×10²⁰ cm⁻³)", "HSE06": 2.0, "r²SCAN": 3.0, "TASK": 3.0, "LAK": 2.0}], "agreement": {"margin": 8.0, "all methods": {"on_each_member's_sign": {"agree": 0, "disagree": 0, "too_close_to_tell": 3}, "on_each_pair's_order": {"agree": 0, "disagree": 0, "too_close_to_tell": 3}}, "TASK against r²SCAN": {"on_each_member's_sign": {"agree": 0, "disagree": 0, "too_close_to_tell": 3}, "on_each_pair's_order": {"agree": 0, "disagree": 0, "too_close_to_tell": 3}, "mean_difference": 0.0, "mean_absolute_difference_as_percent_of_the_mean_size": null, "mean_absolute_difference_in_changes_between_members_as_percent_of_their_mean_size": null}, "LAK against r²SCAN": {"on_each_member's_sign": {"agree": 0, "disagree": 0, "too_close_to_tell": 3}, "on_each_pair's_order": {"agree": 0, "disagree": 0, "too_close_to_tell": 3}, "mean_difference": -0.333, "mean_absolute_difference_as_percent_of_the_mean_size": null, "mean_absolute_difference_in_changes_between_members_as_percent_of_their_mean_size": null}, "HSE06 against r²SCAN": {"on_each_member's_sign": {"agree": 0, "disagree": 0, "too_close_to_tell": 2}, "on_each_pair's_order": {"agree": 0, "disagree": 0, "too_close_to_tell": 1}, "mean_difference": -0.5, "mean_absolute_difference_as_percent_of_the_mean_size": null, "mean_absolute_difference_in_changes_between_members_as_percent_of_their_mean_size": null}}}, {"quantity": "the rise of the vertical absorption edge with electrons, at the undoped lattice, in eV", "methods_and_checks": ["Plane-wave PAW calculations in VASP 6.6.1 (our patched build) of ordered supercells with the undoped lattice, on r²SCAN's structures (with rVV10 in a layered host), with no spin–orbit coupling. Our own script unfolds their bands onto the host's. None of these functionals has the carriers' dynamical screening, which narrows a real doped crystal's gap, and only the hybrid has part of their exchange. The rise of the absorption edge, or of the Fermi level over the valence edge, missed our check: for 10 donors in oxides and GaN, HSE06's was always above the measured one, by a median of 0.24 eV, or 82%, and the meta-GGAs' by 0.23 to 0.29 eV. It had the right order in 39 of the 41 pairs of one lab's samples that differ by over 0.05 eV."], "members": [{"member": "1.56% of the Sb sites (2.3×10²⁰ cm⁻³)", "r²SCAN": 0.872, "TASK": 0.944, "LAK": 0.791}, {"member": "3.12% of the Sb sites (4.5×10²⁰ cm⁻³)", "HSE06": 1.021, "r²SCAN": 0.988, "TASK": 1.056, "LAK": 0.904}, {"member": "6.25% of the Sb sites (9.0×10²⁰ cm⁻³)", "HSE06": 1.183, "r²SCAN": 1.149, "TASK": 1.208, "LAK": 1.062}], "agreement": {"margin": 0.03, "all methods": {"on_each_member's_sign": {"agree": 3, "disagree": 0}, "on_each_pair's_order": {"agree": 3, "disagree": 0}}, "TASK against r²SCAN": {"on_each_member's_sign": {"agree": 3, "disagree": 0}, "on_each_pair's_order": {"agree": 3, "disagree": 0}, "mean_difference": 0.0663, "mean_absolute_difference_as_percent_of_the_mean_size": 6.6, "mean_absolute_difference_in_changes_between_members_as_percent_of_their_mean_size": 4.7}, "LAK against r²SCAN": {"on_each_member's_sign": {"agree": 3, "disagree": 0}, "on_each_pair's_order": {"agree": 3, "disagree": 0}, "mean_difference": -0.084, "mean_absolute_difference_as_percent_of_the_mean_size": 8.4, "mean_absolute_difference_in_changes_between_members_as_percent_of_their_mean_size": 2.2}, "HSE06 against r²SCAN": {"on_each_member's_sign": {"agree": 2, "disagree": 0}, "on_each_pair's_order": {"agree": 1, "disagree": 0}, "mean_difference": 0.0335, "mean_absolute_difference_as_percent_of_the_mean_size": 3.1, "mean_absolute_difference_in_changes_between_members_as_percent_of_their_mean_size": 0.6}}}, {"quantity": "the change in the gap once the lattice is free, in eV", "methods_and_checks": ["Plane-wave PAW calculations in VASP 6.6.1 (our patched build) of ordered supercells with the undoped lattice, on r²SCAN's structures (with rVV10 in a layered host), with no spin–orbit coupling. Our own script unfolds their bands onto the host's. None of these functionals has the carriers' dynamical screening, which narrows a real doped crystal's gap, and only the hybrid has part of their exchange. The gap's narrowing by carriers missed our check: for Si in β-Ga₂O₃ and Zn in GaAs, HSE06 gave only about 12% of that inferred from measurements, and the meta-GGAs about 5%. For 11 isovalent dopants in tetrahedral hosts and In₂O₃, HSE06's change of gap, with the lattice free, always had the measured sign, and a median error of 0.02 eV, or 18% (15 to 34% in the meta-GGAs). It missed our check on the differences between one host's dopants. The array's shape matters. For 147 dopants in two shapes of cell, scaled to one concentration, r²SCAN's change of gap differed by a median of 0.012 eV (28% of it), and for one in ten by over 0.04 eV, or more than its own size. The edges are the host's own, at Γ and at Γ, and each is the mean of any states that the dopant splits, at one k-point of the cell. Its own states, a split-off one or another valley may lie further into the gap. To that is added the undoped host's change of gap, in r²SCAN, under the strain that would free the doped cell."], "members": [{"member": "3.12% of the Sb sites (4.5×10²⁰ cm⁻³)", "HSE06": -0.054, "r²SCAN": -0.044, "TASK": -0.044, "LAK": -0.049}, {"member": "6.25% of the Sb sites (9.0×10²⁰ cm⁻³)", "HSE06": -0.111, "r²SCAN": -0.08, "TASK": -0.081, "LAK": -0.088}], "agreement": {"margin": 0.01, "all methods": {"on_each_member's_sign": {"agree": 2, "disagree": 0}, "on_each_pair's_order": {"agree": 1, "disagree": 0}}, "r²SCAN against HSE06": {"on_each_member's_sign": {"agree": 2, "disagree": 0}, "on_each_pair's_order": {"agree": 1, "disagree": 0}, "mean_difference": 0.0205, "mean_absolute_difference_as_percent_of_the_mean_size": 24.8, "mean_absolute_difference_in_changes_between_members_as_percent_of_their_mean_size": 36.8}, "TASK against HSE06": {"on_each_member's_sign": {"agree": 2, "disagree": 0}, "on_each_pair's_order": {"agree": 1, "disagree": 0}, "mean_difference": 0.02, "mean_absolute_difference_as_percent_of_the_mean_size": 24.2, "mean_absolute_difference_in_changes_between_members_as_percent_of_their_mean_size": 35.1}, "LAK against HSE06": {"on_each_member's_sign": {"agree": 2, "disagree": 0}, "on_each_pair's_order": {"agree": 1, "disagree": 0}, "mean_difference": 0.014, "mean_absolute_difference_as_percent_of_the_mean_size": 17.0, "mean_absolute_difference_in_changes_between_members_as_percent_of_their_mean_size": 31.6}}}, {"quantity": "the lattice's mean linear strain over the dopants' density, in Å³", "methods_and_checks": ["r²SCAN in VASP 6.6.1 (our patched build): the stress of an ordered supercell, relaxed at the undoped lattice, over the host's stiffness. Against measured lattices, for 17 dopants in Si, Ge, diamond, GaAs, GaSb and two oxides, the median error in the strain over the dopants' density was 0.25 Å³, or 9%, with every sign right, which passed our check. In those oxides, Nb's in SrTiO₃ was 1% too large, and Sn's in In₂O₃ 37% too small. It has no layered host. "], "members": [{"member": "3.12% of the Sb sites (4.5×10²⁰ cm⁻³)", "r²SCAN": 4.78}, {"member": "6.25% of the Sb sites (9.0×10²⁰ cm⁻³)", "r²SCAN": 4.56}]}]}